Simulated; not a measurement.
{"formula": "HgSn4Se8", "space_group": "R-3m", "property": "orbital make-up of the electronic states", "method": {"name": "r²SCAN+rVV10, with Löwdin's projections of the states", "program": "our DFT code", "known_error": "In our tests on 61 crystals, our DFT code and VASP agreed within 0.05 eV on a centre and 1 point on a share nine times in ten, but another choice of orbitals often changes a share by 10 to 60% of itself, and typically moves a centre by 0.1 eV, or by 0.3 for an early metal's d and 0.7 for a metal's p."}, "notes": ["Our DFT code projects the states on free atoms' orbitals, made orthogonal by Löwdin's method, and our own script averages over energy, so counts and shares are approximate.", "A shell's centre is the mean energy of the middle 80% of its filled states, over all its element's atoms, and its marks are the means around their 10% and 90% points. Its count includes its share of the bonds, so a formally empty shell has one too.", "Energies are from the Fermi level, and states are counted down to −17 eV. A shell may have gaps between its marks, so its centre is a mean and needn't be a level. Weight in a distant band can pull a mark far out, and the centre too.", "Densities of states are of both spins, and are converged to about 5%, except beside narrow peaks and in dips. Those at the Fermi level are averaged over about 0.1 eV, so beside a steep edge they take in its tail.", "The rest of the states lies in shells that aren't named, such as most elements' outer s, or in no orbital, as between the atoms. Most metals' empty p shells aren't projected on, so their neighbours' counts and shares take in part of that weight.", "These states are calculated without spin–orbit coupling, which would split Hg 5d, Se 4p and Sn 5p."], "structure": {"cell": {"a": 7.79, "c": 19.807}, "sites": [["Hg", "3a", 0, 0, 0], ["Sn", "3b", 0, 0, 0.5], ["Sn", "9d", 0.5, 0, 0.5], ["Se", "6c", 0, 0, 0.246], ["Se", "18h", 0.167, 0.833, 0.0859]], "relaxed_in": "r²SCAN+rVV10", "starting_structure": "a calculated one from the Alexandria database"}, "values": {"filled_shells": {"Hg 5d": {"electrons_per_atom": 9.9, "centre_eV": -7.41, "lower_mark_eV": -7.9, "upper_mark_eV": -6.4}, "Sn 5s": {"electrons_per_atom": 1.4, "centre_eV": -7.94, "lower_mark_eV": -13.0, "upper_mark_eV": -3.2}, "Sn 5p": {"electrons_per_atom": 2.0, "centre_eV": null, "lower_mark_eV": null, "upper_mark_eV": -2.6}, "Se 4p": {"electrons_per_atom": 4.5, "centre_eV": -3.24, "lower_mark_eV": -6.7, "upper_mark_eV": -1.6}}, "states_at_the_fermi_level_per_eV_per_atom": 0.24, "mean_states_per_eV_per_atom_in_ranges_from_the_fermi_level": {"−1.5 to 0 eV": 0.19, "−0.3 to 0 eV": 0.18, "0 to 0.3 eV": 0.31, "0 to 1.5 eV": 0.38}, "shares_at_the_fermi_level_percent": {"Se 4p": 54, "Sn 5s": 30, "Sn 5p": 5, "the rest": 10}, "states_at_the_fermi_level_per_eV_per_atom_of_its_element": {"Hg 5d": 0.014, "Sn 5s": 0.23, "Sn 5p": 0.039, "Se 4p": 0.21}}, "ground_state": {"method": "r²SCAN+rVV10", "program": "our DFT code", "energy_above_hull_meV_per_atom": 28, "magnetic_order": "none"}, "notes_on_the_results": {"notes": ["Part of Sn 5p lies far down, among the s bands, which pull its lower mark down to −13.9 eV, and can pull its centre too, which comes out at −5.96 eV, so neither is given as a value.", "Within 1.5 eV of the Fermi level the density of states, per eV and atom and averaged over about 0.1 eV, is highest (0.87) at the lower end of that range. Within 1.5 eV of the Fermi level it is lowest (0.052) at −1.05 eV."]}, "run_times": {"this_property": ["Our DFT code, r²SCAN+rVV10 single point with density of states (13 atoms, 6×6×6 k-mesh, 11×11×11 k-mesh for the density of states): 65 s on 16 vCPUs (Intel Xeon)."]}}